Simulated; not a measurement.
{"formula": "ZrFe5Al7", "space_group": "Imm2", "property": "relaxed structure and formation energy", "method": {"name": "r²SCAN", "program": "dft", "known_error": "On magnetic metals in our tests, it missed measured formation enthalpies by 0.08 eV per atom and volumes by 2% on average. Its competing phases and elements may have used any of our builds. Put on one zero, their energies agreed within 0.13 meV per atom in nine of ten, but about one magnetic run in fifty ended in another state."}, "notes": ["A learned potential took the relaxation's first steps, and DFT finished it. No distortion of lower symmetry was looked for, except any that an order of spins or orbitals brings, so the crystal may be unstable against one.", "The hull is built from a list of measured and predicted phases of these elements, in the same method. Most of those were relaxed by a learned potential and then loosely by DFT, which in a few left the potential's cell as it was.", "In our tests the cohesive energies of 22 transition metals missed by 0.4 eV per atom on average, and a compound carries its elements' errors in proportion.", "The states at the Fermi level are averaged over about 0.1 eV.", "A label such as Fe1 counts that element's sites, in the structure's order.", "The formation energy is relative to ω-Zr (lower in r²SCAN than its usual form), ferromagnetic bcc Fe and fcc Al.", "Our list of phases has no other structure of this formula, so none was compared.", "r²SCAN puts the magnetic metals Cr, Fe and Co too low in energy beside many of their compounds, so one that has been made can seem unstable, most of all where that element is among its competing phases. In our tests, the formation energies of CoSb, Co₂P, Zr₂Co, HfCo₂, FeGe, FeSi and Cr₃Si lay about 0.1 to 0.2 eV per atom above measured ones, but those of Pt's alloys with Cr or Fe (CrPt₃, FePt, FePt₃ and Fe₃Pt) lay about as far below.", "r²SCAN can give a metal moments that are too large, or that the real one lacks, and can choose the wrong order."], "values": {"formation_energy_eV_per_atom": -0.363, "energy_above_hull_meV_per_atom": 0, "cohesive_energy_eV_per_atom": 4.53, "band_gap_eV": 0.0, "states_at_fermi_level_per_eV_per_atom": 0.42, "unenhanced_sommerfeld_coefficient_mJ_per_K2_per_mol_of_atoms": 0.99, "density_g_per_cm3": 5.1, "volume_Å3_per_atom": 14.01, "magnetic_order": "ferromagnetic", "kind_of_order_is_decided_in_this_method": true, "net_moment_μB_per_formula_unit": 10.12, "dimensions_of_bonding": 3, "is_polar": true, "nearest_neighbours_Å": {"Fe–Fe": 2.47, "Fe–Al": 2.48, "Zr–Al": 2.86}, "neighbours": {"Zr": "10 Al at 2.86 to 3.15 Å and 10 Fe (2 at 3.16, 4 at 3.26 and 4 at 3.29 Å)", "Fe1": "4 Fe at 2.49 Å, 6 Al (2 at 2.62, 2 at 2.63 and 2 at 2.64 Å) and 2 Zr at 3.16 Å [distorted icosahedron]", "Fe2": "3 Fe (1 at 2.47, 1 at 2.48 and 1 at 2.49 Å), 7 Al at 2.48 to 2.63 Å and 2 Zr at 3.26 and 3.29 Å [icosahedron]", "Al1": "4 Fe at 2.59 Å, 9 Al at 2.67 to 3.16 Å and 1 Zr at 2.94 Å", "Al2": "6 Fe (4 at 2.59 and 2 at 2.63 Å), 7 Al (1 at 2.78, 2 at 2.92 and 4 at 3.14 Å) and 1 Zr at 2.86 Å", "Al3": "4 Fe at 2.48 Å, 6 Al (2 at 2.63, 2 at 2.67 and 2 at 2.78 Å) and 2 Zr at 3.15 Å [distorted icosahedron]", "Al4": "5 Fe (2 at 2.48, 2 at 2.54 and 1 at 2.62 Å), 5 Al at 2.63 to 2.92 Å and 2 Zr at 3.03 Å [distorted icosahedron]", "Al5": "5 Fe (2 at 2.56, 2 at 2.63 and 1 at 2.64 Å), 8 Al (4 at 2.73 to 2.78 and 4 at 3.14 to 3.16 Å) and 1 Zr at 2.92 Å"}, "lowest_mixture_of_other_formulas": [{"formula": "ZrFe4Al8", "space_group": "I4/mmm", "share_of_atoms": 0.5, "formation_energy_eV_per_atom": -0.379, "structure_is_from": "the Materials Project"}, {"formula": "ZrFe6Al6", "space_group": "Immm", "share_of_atoms": 0.5, "formation_energy_eV_per_atom": -0.347, "structure_is_from": "the Materials Project"}], "energy_above_that_mixture_meV_per_atom": 0}, "structure": {"cell": {"a": 4.944, "b": 8.579, "c": 8.588}, "sites": [["Zr", "2a", 0, 0, 0], ["Fe", "2b", 0, 0.5, 0.2714], ["Fe", "8e", 0.2495, 0.2505, 0.7533], ["Al", "2a", 0, 0, 0.3429], ["Al", "2a", 0, 0, 0.6666], ["Al", "2b", 0, 0.5, 0.727], ["Al", "4d", 0, 0.2955, 0.4986], ["Al", "4d", 0, 0.3406, 0.0084]], "relaxed_in": "r²SCAN", "before_relaxation": {"source": "a calculated one, made by putting other elements into a structure from the Materials Project or the Crystallography Open Database and relaxing it with the learned potential PET-OMat", "space_group": "Imm2", "cell": {"a": 4.959, "b": 8.549, "c": 8.52}, "sites": [["Zr", "2a", 0, 0, 0], ["Fe", "2b", 0, 0.5, 0.2704], ["Fe", "8e", 0.2475, 0.2514, 0.7547], ["Al", "2a", 0, 0, 0.3418], ["Al", "2a", 0, 0, 0.6671], ["Al", "2b", 0, 0.5, 0.7284], ["Al", "4d", 0, 0.2973, 0.4986], ["Al", "4d", 0, 0.3396, 0.0122]]}}, "notes_on_the_results": {"notes": ["The relaxed crystal is itself among the listed phases, one built by analogy with a form of TmFe₅Al₇."]}, "run_times": {"relaxation_and_ground_state": ["The learned potential PET-OMat, first guess at the structure, which DFT may not use (13 atoms): 10 s on 4 vCPUs (AMD EPYC).", "r²SCAN single point, 2 runs (13 atoms): 14 s (256 k-points, light settings) and 15 s (48 k-points, spin-polarised) on 4 vCPUs (AMD EPYC).", "r²SCAN single point, 21 runs (spin-polarised): from 10 s (13 atoms, 256 k-points, light settings) to 1.7 min (52 atoms, 144 k-points) on 16 vCPUs (AMD EPYC), summing to 8.9 min.", "r²SCAN relaxation, 4 runs (spin-polarised): from 22 s (13 atoms, 256 k-points, 6 steps) to 79 s (52 atoms, 64 k-points, 5 steps) on 16 vCPUs (AMD EPYC), summing to 2.6 min.", "r²SCAN single point with band energies (13 atoms, 576 k-points, bands at 233 k-points, spin-polarised): 43 s on 16 vCPUs (AMD EPYC).", "Together these used 3.3 vCPU-hours."]}}